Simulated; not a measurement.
{"property": "cleavage", "host": "AuSn", "host_structure": "NiAs-type", "plane": "(0 0 0 1)", "series": ["The cleavage of NiAs-type AuSn", "The cleavage of NiAs-type crystals on (0 0 0 1)"], "definition": "The work of separation is the energy to part the crystal at a cut, per unit area, and so is the sum of the two new faces' energies. The rigid one moves the two sides apart with no atom relaxed, and the traction is its slope with the opening. The cut is the one with the lowest relaxed work that was found in the plane's own cell, and the lowest work also counts any wider cell that was searched. Griffith's toughness is the stress intensity at which a sharp mode-I crack on this plane releases the lowest work, by anisotropic elasticity in plane strain. It is given as a range over the directions of the crack's front. It leaves out lattice trapping and plastic flow, so a ductile metal's real toughness is far higher. The z axis is the plane's normal, so a slab's upper face is (0 0 0 1).", "method": "r²SCAN in VASP 6.6.1 (a patched build), on 12 atoms that are 16.8 Å thick, in a cell of 4.36 × 4.36 Å at 60°, with about 12.5 Å of vacuum once they're apart. The learned potential PET-MAD ranked 3 cuts of the plane's own cell, and searched the lowest for other forms, in 62 relaxations from shakes and bursts of heat. It searched 1 doubled cell and the 2×2 one likewise, for reconstructions and stepped cuts, in 339 more. r²SCAN then relaxed the starts that are listed, and every value and structure here is DFT's. No atom was added or removed, and a reconstruction of a longer period would be missed. Proposed forms in which a layer peels off were left out, since in a metastable crystal they begin another phase. So were clean faces on which the search's heat or hard shakes had put an atom on another element's site, or sunk one metal below another, which takes diffusion. The slab's middle, with 4 of its atoms, was held as in the crystal. The rest was relaxed on 48 k-points, and the energy is on 121 k-points, with Methfessel–Paxton smearing of 0.2 eV and, where its faces differ, a dipole correction. A relaxation had that only if the slab has a gap and its two vacuum levels differ by over 1 eV. The closed cell has the same points in the plane, and its cut was opened by lengthening its third vector, with fewer points along that as it opens, which can move the curve's tail by up to 3% of the work. All values are from plane waves to 600 eV and the PAW datasets Au_sv_GW and Sn_d_GW. Stresses were corrected for the basis's Pulay stress. The clean cells were run without spin. PBEsol, RPBE and r²SCAN+rVV10 repeated the key energies, and the traction at r²SCAN's peak, as single points on its structures, strained to their own lattices, but for r²SCAN+rVV10, which is on r²SCAN's. The other functionals had the starting moments of r²SCAN's magnetic states, and tried no others. Bader's charges are from critic2. Neighbours are listed out to 3.47 Å, or to 1.22 times the nearest one's distance if that is more, and gaps are those on the k-mesh. There is no spin–orbit coupling, zero-point motion or temperature.", "known_errors": "The main method missed its check against published measurements, most of them taken from abstracts or at second hand: Griffith's toughness was off by 64% (1.3 MPa√m) at the median of 12 measured planes of metallic crystals, and too low in 9, as plastic flow adds to the real one, and the order was right in 60% of the pairs whose measurements differ by over 30%. The plane of lowest toughness was one that is seen to cleave most readily in 36 of 47 crystals. In a sample of planes, a finer k-mesh or a thicker slab moved the work by under 1%, but by 3% where a face reconstructs deeply. Single points in a second code, our DFT code, on the same structures gave most works within 2%, and all within about 4%. With dispersion a slab still attracts its images: twice the vacuum raised such functionals' works by up to 0.013 J/m², which is 3% of a layered crystal's. A harder search of the wider cells was then added wherever a wider form competes, except in metallic elements, but such a plane may have a still lower one. The traction is that of the cut of the lowest rigid work, and on the learned potential another cut's peak is over 10% lower in 4% of planes.", "doubts": ["Some of these results are doubtful; see the notes after them."], "rigid_work_of_separation_J_per_m2": {"r2SCAN": 1.993, "PBEsol": 2.24, "RPBE": 1.363, "r2SCAN+rVV10": 2.44}, "relaxed_work_of_separation_J_per_m2": {"r2SCAN": 1.245, "PBEsol": 1.465, "RPBE": 0.868, "r2SCAN+rVV10": 1.642}, "agreement_on_the_lowest_work": "The methods span 0.774 J/m², or 59% of their mean size.", "peak_traction_GPa": {"r2SCAN": 11.8, "PBEsol": 13.2, "RPBE": 8.69, "r2SCAN+rVV10": 13.0}, "agreement_on_the_traction": "The methods span 4.51 GPa, or 39% of their mean size.", "opening_at_the_peak_r2SCAN_ang": 0.6, "Griffith_toughness_r2SCAN_MPa_sqrt_m": [0.353, 0.354], "stiffness_along_the_normal_r2SCAN_GPa": 151, "cut": {"bonds_broken_in_the_cell": "1 Au–Au of 2.80 Å, 3 Au–Sn of 2.88 Å", "outermost_atoms": "1 Sn on the upper face and 1 Au on the lower", "gap_between_its_atomic_planes_ang": 1.4, "bonds_broken_per_nm2": 24.3, "rigid_work_per_broken_bond_r2SCAN_eV": 0.51}, "perfect_crystal_r2SCAN": {"space_group": "P6_3/mmc (194)", "conventional_cell_to_which_the_indices_refer": {"a_ang": 4.357, "c_ang": 5.607, "gamma": 120.0}, "atoms": [{"element": "Au", "neighbours_ang": "2 Au at 2.803, 6 Sn at 2.880", "bader_charge_e": -0.69}, {"element": "Sn", "neighbours_ang": "6 Au at 2.880", "bader_charge_e": 0.69}]}, "rigid_opening_r2SCAN": {"columns": ["opening_ang", "energy_J_per_m2", "traction_GPa"], "rows": ["0 | 0.0 | -0.13", "0.15 | 0.05 | 6.27", "0.3 | 0.173 | 9.66", "0.45 | 0.331 | 11.3", "0.6 | 0.505 | 11.8", "0.8 | 0.748 | 11.0", "1.05 | 1.005 | 9.48", "1.4 | 1.297 | 7.25", "1.9 | 1.592 | 4.63", "2.6 | 1.822 | 2.2", "3.6 | 1.95 | 0.62", "apart | 1.993 | –"]}, "starts_on_the_coarser_mesh_r2SCAN": [{"start": "the rigid cut", "work_J_per_m2": 1.88}, {"start": "the potential's lowest", "work_J_per_m2": 1.24, "ended": "as the one given"}, {"start": "a shake of the best", "work_J_per_m2": 1.24}], "relaxed_slab_r2SCAN": {"work_function_eV": {"upper_face": 4.33, "lower_face": 4.05}, "outermost_atoms_of_the_upper_face": [{"element": "Sn", "depth_ang": 0.0, "moved_outwards_ang": -0.08, "moved_sideways_ang": 0.0, "neighbours_ang": "3 Au at 2.804", "bader_charge_e": 0.6}, {"element": "Au", "depth_ang": 1.24, "moved_outwards_ang": 0.08, "moved_sideways_ang": 0.0, "neighbours_ang": "3 Sn at 2.804, 1 Au at 2.881, 3 Sn at 2.888", "bader_charge_e": -0.91}], "outermost_atoms_of_the_lower_face": [{"element": "Sn", "depth_ang": 0.0, "moved_outwards_ang": 0.85, "moved_sideways_ang": 0.0, "neighbours_ang": "3 Au at 2.657, 3 Au at 3.352", "bader_charge_e": 0.74}, {"element": "Au", "depth_ang": 0.85, "moved_outwards_ang": -1.41, "moved_sideways_ang": 2.52, "neighbours_ang": "3 Sn at 2.657, 1 Sn at 2.836, 3 Au at 2.860", "bader_charge_e": -0.72}, {"element": "Au", "depth_ang": 2.21, "moved_outwards_ang": 0.03, "moved_sideways_ang": 0.0, "neighbours_ang": "1 Au at 2.834, 3 Au at 2.860, 3 Sn at 2.916, 3 Sn at 3.352", "bader_charge_e": -0.42}], "structure": {"cell_ang": [[4.357, 0.0, 0.0], [2.179, 3.773, 0.0], [0.0, 0.0, 27.9]], "atoms_ang": ["Au -2.186 1.258 7.662", "Sn -2.186 -1.258 6.808", "Au -0.008 0.000 9.022", "Sn -2.186 1.258 10.498", "Au -0.008 0.000 11.857", "Sn -2.186 -1.258 13.258", "Au -0.008 0.000 14.660", "Sn -2.186 1.258 16.061", "Au -0.008 0.000 17.469", "Sn -2.186 -1.258 18.930", "Au -0.008 0.000 20.349", "Sn -2.186 1.258 21.588"]}}, "notes_on_the_results": {"doubts": ["Even in the plane's own cell, the clean faces are a reconstruction that the search found, and which may need heat to form. Relaxed as they were cut, their work without spin is 0.64 J/m², or 51%, higher."]}, "run_times": ["r²SCAN relaxation of the crystal, in VASP (4 atoms): 704 s on 16 vCPUs (AMD EPYC).", "a search of cuts and their faces on the learned potential PET-MAD (12 atoms): 137 s on 16 vCPUs (Intel Xeon).", "r²SCAN relaxation of a slab, in VASP, 2 runs (12 atoms): 578 to 1,767 s each on 16 vCPUs (AMD EPYC).", "r²SCAN relaxation of a slab, from a shake, in VASP (12 atoms): 2,204 s on 16 vCPUs (AMD EPYC).", "r²SCAN single point of the closed cell, in VASP (12 atoms): 384 s on 16 vCPUs (AMD EPYC).", "r²SCAN single point of a slab, in VASP, 2 runs (12 atoms): 463 to 493 s each on 16 vCPUs (AMD EPYC).", "r²SCAN single point of a partly opened cut, in VASP, 10 runs (12 atoms): 287 to 1,196 s each on 16 vCPUs (AMD EPYC, Intel Xeon).", "PBEsol relaxation of the crystal, in VASP (4 atoms): 75 s on 16 vCPUs (AMD EPYC).", "PBEsol single point of the closed cell, in VASP (12 atoms): 207 s on 16 vCPUs (AMD EPYC).", "PBEsol single point of a slab, in VASP, 2 runs (12 atoms): 412 to 523 s each on 16 vCPUs (AMD EPYC).", "PBEsol single point of a partly opened cut, in VASP (12 atoms): 343 s on 16 vCPUs (AMD EPYC).", "RPBE relaxation of the crystal, in VASP (4 atoms): 90 s on 16 vCPUs (AMD EPYC).", "RPBE single point of the closed cell, in VASP (12 atoms): 249 s on 16 vCPUs (AMD EPYC).", "RPBE single point of a slab, in VASP, 2 runs (12 atoms): 422 to 499 s each on 16 vCPUs (AMD EPYC).", "RPBE single point of a partly opened cut, in VASP (12 atoms): 546 s on 16 vCPUs (AMD EPYC).", "r²SCAN+rVV10 single point of the closed cell, in VASP (12 atoms): 527 s on 16 vCPUs (AMD EPYC).", "r²SCAN+rVV10 single point of a slab, in VASP, 2 runs (12 atoms): 490 to 504 s each on 16 vCPUs (AMD EPYC, Intel Xeon).", "r²SCAN+rVV10 single point of a partly opened cut, in VASP (12 atoms): 474 s on 16 vCPUs (AMD EPYC).", "a search of faces in a wider cell on the learned potential PET-MAD, 4 runs (24 to 48 atoms): 297 to 1,115 s each on 16 vCPUs (AMD EPYC, Intel Xeon).", "r²SCAN phonons and stiffness of the unstrained crystal, in VASP (32 atoms): 10,975 s on 32 vCPUs (Intel Xeon)."]}